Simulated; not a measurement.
{"series": "Hf0.5Zr0.5O2 with n Al on cation sites, n Gd on cation sites and n anion vacancies, in a cell of 32 formula units, stress-free", "what_changes": "the number n", "about": "These values are gathered from the members' own records, and the series may have further members that aren't given here. A pair of members is compared in the methods that have both. The methods disagree on it if two put it in opposite orders, each by more than any stated margin, and it's otherwise too close to tell if one is within that margin. Signs are counted likewise. A percentage is null where the mean size is within the margin. Agreement between methods doesn't show that they're right.", "quantities": [{"quantity": "the monoclinic (P2₁/c) phase's energy over the polar phase's, in meV per formula unit", "methods_and_checks": ["DFT, from structures that the learned potential PET-MAD proposed. Each semilocal functional has its own relaxations, and any other method is a single point on those of r²SCAN+rVV10. The nearest checks against measurements follow, for r²SCAN+rVV10. The tetragonal phase's energy over the monoclinic's at 0 K, against the heats of that change in hot HfO2 and ZrO2: 28% too high on 2 values (mark 30%); the change is 98% off. This missed our marks. Whether the dopants with which one lab found a high remanent polarisation (Y, La, Sr, Ba, Nd, Sm and Er) favour polar over monoclinic HfO2, at 6.25%, more than those with a low one (Al, Ga, In, Mg, Co and Ni): 42 of 42 pairs go the right way. This met our marks. The order within either group wasn't tested. Which way HfO2's phases move with more Y, Sr, Ba, Mg or Ce, against experiment: 5 of 6 go the right way. This met our marks. The wrong one is Mg's."], "members": [{"member": "n = 0 (Hf16Zr16O64)", "r²SCAN+rVV10": -38.9, "r²SCAN": -55.7, "PBEsol": -56.4, "LDA": -44.2, "HSE06": -65.6}, {"member": "n = 1 (Hf15Zr15AlGdO63)", "r²SCAN+rVV10": -36.0, "r²SCAN": -48.6, "PBEsol": -52.0, "LDA": -42.0, "HSE06": -57.5}, {"member": "n = 2 (Hf14Zr14Al2Gd2O62)", "note": "Its own record lists a doubt. Of two searches for the stress-free monoclinic phase, before any neutral vacancy was added, the less distorted cell was kept, which lay 11% of the way to another phase or variant. The other, at 28%, was 6 meV per formula unit lower in r²SCAN+rVV10.", "r²SCAN": -36.9, "PBEsol": -38.9, "LDA": -25.4, "HSE06": -50.3}]}, {"quantity": "the tetragonal (P4₂/nmc) phase's energy over the polar phase's, in meV per formula unit", "methods_and_checks": ["DFT, from structures that the learned potential PET-MAD proposed. Each semilocal functional has its own relaxations, and any other method is a single point on those of r²SCAN+rVV10. The nearest checks against measurements follow, for r²SCAN+rVV10. The tetragonal phase's energy over the monoclinic's at 0 K, against the heats of that change in hot HfO2 and ZrO2: 28% too high on 2 values (mark 30%); the change is 98% off. This missed our marks. Whether the dopants with which one lab found a high remanent polarisation (Y, La, Sr, Ba, Nd, Sm and Er) favour polar over monoclinic HfO2, at 6.25%, more than those with a low one (Al, Ga, In, Mg, Co and Ni): 42 of 42 pairs go the right way. This met our marks. The order within either group wasn't tested. Which way HfO2's phases move with more Y, Sr, Ba, Mg or Ce, against experiment: 5 of 6 go the right way. This met our marks. The wrong one is Mg's."], "members": [{"member": "n = 0 (Hf16Zr16O64)", "r²SCAN+rVV10": 53.9, "r²SCAN": 56.4, "PBEsol": 50.5, "LDA": 39.2, "HSE06": 54.2}, {"member": "n = 1 (Hf15Zr15AlGdO63)", "r²SCAN+rVV10": 9.9, "r²SCAN": 13.9, "PBEsol": 10.2, "LDA": -1.3, "HSE06": 13.5}, {"member": "n = 2 (Hf14Zr14Al2Gd2O62)", "note": "Its own record lists a doubt. The cell that is listed as tetragonal is so only on average. It has distorted with the cell's own period, and only 43% of the Hf and Zr that could have eight bonds keep them. An undistorted tetragonal phase would lie higher.", "r²SCAN": -55.2, "PBEsol": -52.8, "LDA": -60.3, "HSE06": -59.9}]}, {"quantity": "the polar phase's gap, in eV", "methods_and_checks": ["DFT, from structures that the learned potential PET-MAD proposed. Each semilocal functional has its own relaxations, and any other method is a single point on those of r²SCAN+rVV10. The gap counts a defect's level. The nearest checks against measurements follow. The HSE06 gap, against a film of Hf0.5Zr0.5O2: 6% too high on 1 value (mark 10%). This met our marks."], "members": [{"member": "n = 0 (Hf16Zr16O64)", "r²SCAN+rVV10": 4.58, "r²SCAN": 4.58, "PBEsol": 4.03, "LDA": 4.05, "HSE06": 5.72}, {"member": "n = 1 (Hf15Zr15AlGdO63)", "r²SCAN+rVV10": 4.13, "r²SCAN": 4.21, "PBEsol": 3.69, "LDA": 3.66, "HSE06": 5.29}, {"member": "n = 2 (Hf14Zr14Al2Gd2O62)", "r²SCAN+rVV10": 4.04, "r²SCAN": 4.09, "PBEsol": 3.55, "LDA": 3.53, "HSE06": 5.14}], "agreement": {"margin": 0.03, "all methods": {"on_each_member's_sign": {"agree": 3, "disagree": 0}, "on_each_pair's_order": {"agree": 3, "disagree": 0}}, "r²SCAN against r²SCAN+rVV10": {"on_each_member's_sign": {"agree": 3, "disagree": 0}, "on_each_pair's_order": {"agree": 3, "disagree": 0}, "mean_difference": 0.0433, "mean_absolute_difference_as_percent_of_the_mean_size": 1.0, "mean_absolute_difference_in_changes_between_members_as_percent_of_their_mean_size": 14.8}, "PBEsol against r²SCAN+rVV10": {"on_each_member's_sign": {"agree": 3, "disagree": 0}, "on_each_pair's_order": {"agree": 3, "disagree": 0}, "mean_difference": -0.493, "mean_absolute_difference_as_percent_of_the_mean_size": 11.6, "mean_absolute_difference_in_changes_between_members_as_percent_of_their_mean_size": 20.4}, "LDA against r²SCAN+rVV10": {"on_each_member's_sign": {"agree": 3, "disagree": 0}, "on_each_pair's_order": {"agree": 3, "disagree": 0}, "mean_difference": -0.503, "mean_absolute_difference_as_percent_of_the_mean_size": 11.8, "mean_absolute_difference_in_changes_between_members_as_percent_of_their_mean_size": 11.1}, "HSE06 against r²SCAN+rVV10": {"on_each_member's_sign": {"agree": 3, "disagree": 0}, "on_each_pair's_order": {"agree": 3, "disagree": 0}, "mean_difference": 1.13, "mean_absolute_difference_as_percent_of_the_mean_size": 26.7, "mean_absolute_difference_in_changes_between_members_as_percent_of_their_mean_size": 11.1}}}, {"quantity": "the barrier to uniform reversal by the tetragonal structure, in meV per formula unit", "methods_and_checks": ["DFT, from structures that the learned potential PET-MAD proposed. Each semilocal functional has its own relaxations, and any other method is a single point on those of r²SCAN+rVV10. A barrier is its top over the starting state, so it leaves out the larger climb from any lower structure on the way. Barriers have no measured values. The nearest checks against measurements follow, for r²SCAN+rVV10. The steepest slope of a uniform reversal's energy against its polarisation, on the route where it's least, against the coercive fields along c of (111) HfO2 films with Ce, Y or Zr: 7.7 times as large on 5 values (mark 50%). This missed our marks. Films switch by nuclei and moving walls."], "members": [{"member": "n = 0 (Hf16Zr16O64)", "r²SCAN+rVV10": 62.2, "r²SCAN": 61.1, "PBEsol": 59.2, "LDA": 56.9, "HSE06": 59.4}, {"member": "n = 1 (Hf15Zr15AlGdO63)", "r²SCAN+rVV10": 39.5, "r²SCAN": 36.9, "PBEsol": 39.0, "LDA": 34.7, "HSE06": 37.8}, {"member": "n = 2 (Hf14Zr14Al2Gd2O62)", "note": "No value, as the reversed state relaxed to a structure nearer to the tetragonal phase."}], "agreement": {"margin": 2.0, "all methods": {"on_each_member's_sign": {"agree": 2, "disagree": 0}, "on_each_pair's_order": {"agree": 1, "disagree": 0}}, "r²SCAN against r²SCAN+rVV10": {"on_each_member's_sign": {"agree": 2, "disagree": 0}, "on_each_pair's_order": {"agree": 1, "disagree": 0}, "mean_difference": -1.85, "mean_absolute_difference_as_percent_of_the_mean_size": 3.6, "mean_absolute_difference_in_changes_between_members_as_percent_of_their_mean_size": 6.6}, "PBEsol against r²SCAN+rVV10": {"on_each_member's_sign": {"agree": 2, "disagree": 0}, "on_each_pair's_order": {"agree": 1, "disagree": 0}, "mean_difference": -1.75, "mean_absolute_difference_as_percent_of_the_mean_size": 3.4, "mean_absolute_difference_in_changes_between_members_as_percent_of_their_mean_size": 11.0}, "LDA against r²SCAN+rVV10": {"on_each_member's_sign": {"agree": 2, "disagree": 0}, "on_each_pair's_order": {"agree": 1, "disagree": 0}, "mean_difference": -5.05, "mean_absolute_difference_as_percent_of_the_mean_size": 9.9, "mean_absolute_difference_in_changes_between_members_as_percent_of_their_mean_size": 2.2}, "HSE06 against r²SCAN+rVV10": {"on_each_member's_sign": {"agree": 2, "disagree": 0}, "on_each_pair's_order": {"agree": 1, "disagree": 0}, "mean_difference": -2.25, "mean_absolute_difference_as_percent_of_the_mean_size": 4.4, "mean_absolute_difference_in_changes_between_members_as_percent_of_their_mean_size": 4.8}}}, {"quantity": "the barrier to uniform reversal across the cation planes, in meV per formula unit", "methods_and_checks": ["DFT, from structures that the learned potential PET-MAD proposed. Each semilocal functional has its own relaxations, and any other method is a single point on those of r²SCAN+rVV10. A barrier is its top over the starting state, so it leaves out the larger climb from any lower structure on the way. Barriers have no measured values. The nearest checks against measurements follow, for r²SCAN+rVV10. The steepest slope of a uniform reversal's energy against its polarisation, on the route where it's least, against the coercive fields along c of (111) HfO2 films with Ce, Y or Zr: 7.7 times as large on 5 values (mark 50%). This missed our marks. Films switch by nuclei and moving walls."], "members": [{"member": "n = 0 (Hf16Zr16O64)", "r²SCAN+rVV10": 148.2, "r²SCAN": 161.8, "PBEsol": 152.4, "LDA": 148.3, "HSE06": 181.5}, {"member": "n = 1 (Hf15Zr15AlGdO63)", "r²SCAN+rVV10": 132.4, "r²SCAN": 145.4, "PBEsol": 133.7, "LDA": 129.1, "HSE06": 162.2}, {"member": "n = 2 (Hf14Zr14Al2Gd2O62)", "r²SCAN+rVV10": 148.7, "r²SCAN": 161.6, "PBEsol": 147.1, "LDA": 141.0, "HSE06": 179.1}], "agreement": {"margin": 2.0, "all methods": {"on_each_member's_sign": {"agree": 3, "disagree": 0}, "on_each_pair's_order": {"agree": 2, "disagree": 0, "too_close_to_tell": 1}}, "r²SCAN against r²SCAN+rVV10": {"on_each_member's_sign": {"agree": 3, "disagree": 0}, "on_each_pair's_order": {"agree": 2, "disagree": 0, "too_close_to_tell": 1}, "mean_difference": 13.2, "mean_absolute_difference_as_percent_of_the_mean_size": 9.2, "mean_absolute_difference_in_changes_between_members_as_percent_of_their_mean_size": 4.3}, "PBEsol against r²SCAN+rVV10": {"on_each_member's_sign": {"agree": 3, "disagree": 0}, "on_each_pair's_order": {"agree": 2, "disagree": 0, "too_close_to_tell": 1}, "mean_difference": 1.3, "mean_absolute_difference_as_percent_of_the_mean_size": 1.7, "mean_absolute_difference_in_changes_between_members_as_percent_of_their_mean_size": 35.6}, "LDA against r²SCAN+rVV10": {"on_each_member's_sign": {"agree": 3, "disagree": 0}, "on_each_pair's_order": {"agree": 2, "disagree": 0, "too_close_to_tell": 1}, "mean_difference": -3.63, "mean_absolute_difference_as_percent_of_the_mean_size": 2.6, "mean_absolute_difference_in_changes_between_members_as_percent_of_their_mean_size": 47.9}, "HSE06 against r²SCAN+rVV10": {"on_each_member's_sign": {"agree": 3, "disagree": 0}, "on_each_pair's_order": {"agree": 2, "disagree": 0, "too_close_to_tell": 1}, "mean_difference": 31.2, "mean_absolute_difference_as_percent_of_the_mean_size": 21.8, "mean_absolute_difference_in_changes_between_members_as_percent_of_their_mean_size": 21.5}}}, {"quantity": "the barrier on the lowest free path found, in meV per formula unit", "methods_and_checks": ["DFT, from structures that the learned potential PET-MAD proposed. Each semilocal functional has its own relaxations, and any other method is a single point on those of r²SCAN+rVV10. A barrier is its top over the starting state, so it leaves out the larger climb from any lower structure on the way. On a free path the rows of atoms needn't reverse in step, so its barrier depends on the cell's size. The main method is r²SCAN+rVV10. The other methods have only the saddle that is highest in the main one. Barriers have no measured values. The nearest checks against measurements follow, for r²SCAN+rVV10. The steepest slope of a uniform reversal's energy against its polarisation, on the route where it's least, against the coercive fields along c of (111) HfO2 films with Ce, Y or Zr: 7.7 times as large on 5 values (mark 50%). This missed our marks. Films switch by nuclei and moving walls."], "members": [{"member": "n = 0 (Hf16Zr16O64)", "r²SCAN+rVV10": 56.8, "r²SCAN": 61.4, "PBEsol": 56.3, "LDA": 55.9}, {"member": "n = 1 (Hf15Zr15AlGdO63)", "note": "Its own record lists a doubt. In LDA no saddle was found near the free path's top, so it has no value there.", "r²SCAN+rVV10": 25.2, "r²SCAN": 28.3, "PBEsol": 23.6, "HSE06": 27.3}, {"member": "n = 2 (Hf14Zr14Al2Gd2O62)", "note": "Not every route had a reversed state to search towards.", "r²SCAN+rVV10": 46.7, "r²SCAN": 50.8, "PBEsol": 45.2, "LDA": 41.7, "HSE06": 55.1}]}, {"quantity": "the polarisation that reverses by the tetragonal structure, in μC/cm²", "methods_and_checks": ["DFT, from structures that the learned potential PET-MAD proposed. Each semilocal functional has its own relaxations, and any other method is a single point on those of r²SCAN+rVV10. The nearest checks against measurements follow, for r²SCAN+rVV10. The polarisation by the tetragonal route, against spontaneous ones inferred from Y-doped HfO2 films: 12% off on 3 values (mark 20%). This met our marks. That polarisation, against √3 times the remanent one of (111) HfO2 films with Ce, Y or Zr: 2.1 times as large on 5 values (mark 20%); the changes are 46% off; 2 of 2 go the right way. This missed our marks. A remanent value counts only the part of a film that is polar and switches."], "members": [{"member": "n = 0 (Hf16Zr16O64)", "r²SCAN+rVV10": 53.8, "r²SCAN": 52.0, "PBEsol": 54.5, "LDA": 56.7}, {"member": "n = 1 (Hf15Zr15AlGdO63)", "r²SCAN+rVV10": 47.3, "r²SCAN": 44.7, "PBEsol": 48.0, "LDA": 50.2}, {"member": "n = 2 (Hf14Zr14Al2Gd2O62)", "note": "No value, as the reversed state relaxed to a structure nearer to the tetragonal phase."}], "agreement": {"margin": 0.3, "all methods": {"on_each_member's_sign": {"agree": 2, "disagree": 0}, "on_each_pair's_order": {"agree": 1, "disagree": 0}}, "r²SCAN against r²SCAN+rVV10": {"on_each_member's_sign": {"agree": 2, "disagree": 0}, "on_each_pair's_order": {"agree": 1, "disagree": 0}, "mean_difference": -2.2, "mean_absolute_difference_as_percent_of_the_mean_size": 4.4, "mean_absolute_difference_in_changes_between_members_as_percent_of_their_mean_size": 12.3}, "PBEsol against r²SCAN+rVV10": {"on_each_member's_sign": {"agree": 2, "disagree": 0}, "on_each_pair's_order": {"agree": 1, "disagree": 0}, "mean_difference": 0.7, "mean_absolute_difference_as_percent_of_the_mean_size": 1.4, "mean_absolute_difference_in_changes_between_members_as_percent_of_their_mean_size": 0.0}, "LDA against r²SCAN+rVV10": {"on_each_member's_sign": {"agree": 2, "disagree": 0}, "on_each_pair's_order": {"agree": 1, "disagree": 0}, "mean_difference": 2.9, "mean_absolute_difference_as_percent_of_the_mean_size": 5.7, "mean_absolute_difference_in_changes_between_members_as_percent_of_their_mean_size": 0.0}}}, {"quantity": "the polarisation that reverses across the cation planes, in μC/cm²", "methods_and_checks": ["DFT, from structures that the learned potential PET-MAD proposed. Each semilocal functional has its own relaxations, and any other method is a single point on those of r²SCAN+rVV10. The nearest checks against measurements follow, for r²SCAN+rVV10. The polarisation by the tetragonal route, against spontaneous ones inferred from Y-doped HfO2 films: 12% off on 3 values (mark 20%). This met our marks. That polarisation, against √3 times the remanent one of (111) HfO2 films with Ce, Y or Zr: 2.1 times as large on 5 values (mark 20%); the changes are 46% off; 2 of 2 go the right way. This missed our marks. A remanent value counts only the part of a film that is polar and switches."], "members": [{"member": "n = 0 (Hf16Zr16O64)", "r²SCAN+rVV10": 67.3, "r²SCAN": 68.5, "PBEsol": 67.0, "LDA": 66.7}, {"member": "n = 1 (Hf15Zr15AlGdO63)", "r²SCAN+rVV10": 70.0, "r²SCAN": 71.6, "PBEsol": 69.7, "LDA": 69.3}, {"member": "n = 2 (Hf14Zr14Al2Gd2O62)", "r²SCAN+rVV10": 78.1, "r²SCAN": 79.0, "PBEsol": 76.7, "LDA": 77.2}], "agreement": {"margin": 0.3, "all methods": {"on_each_member's_sign": {"agree": 3, "disagree": 0}, "on_each_pair's_order": {"agree": 3, "disagree": 0}}, "r²SCAN against r²SCAN+rVV10": {"on_each_member's_sign": {"agree": 3, "disagree": 0}, "on_each_pair's_order": {"agree": 3, "disagree": 0}, "mean_difference": 1.23, "mean_absolute_difference_as_percent_of_the_mean_size": 1.7, "mean_absolute_difference_in_changes_between_members_as_percent_of_their_mean_size": 6.5}, "PBEsol against r²SCAN+rVV10": {"on_each_member's_sign": {"agree": 3, "disagree": 0}, "on_each_pair's_order": {"agree": 3, "disagree": 0}, "mean_difference": -0.667, "mean_absolute_difference_as_percent_of_the_mean_size": 0.9, "mean_absolute_difference_in_changes_between_members_as_percent_of_their_mean_size": 10.2}, "LDA against r²SCAN+rVV10": {"on_each_member's_sign": {"agree": 3, "disagree": 0}, "on_each_pair's_order": {"agree": 3, "disagree": 0}, "mean_difference": -0.733, "mean_absolute_difference_as_percent_of_the_mean_size": 1.0, "mean_absolute_difference_in_changes_between_members_as_percent_of_their_mean_size": 2.8}}}]}